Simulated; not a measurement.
{"formula": "Ba5Nb2O10", "space_group": "Cmc2_1", "property": "surface energy and band edges", "of": {"face": "(0 1 0)", "termination": "half a plane of Ba, with half a plane of Ba at 0.09 Å and O at 0.17 Å beneath it as cut"}, "method": {"name": "r²SCAN on a slab, with HSE06 for the band edges that are marked so", "program": "dft", "known_error": "In our tests on ten faces, ionisation energies were on average 0.4 eV off in HSE06 and 0.8 in r²SCAN, and up to 1.1 and 1.7 too low (MgO), and seven faces' affinities 0.3 and 0.4 eV off on average, and up to 0.9 and 1.2; the surface energy is untested."}, "notes": ["The band edges are the crystal's own, and leave out the face's states in the gap.", "The cut isn't flat, but goes round some atoms.", "The cut breaks 20.0 Ba–O (2.74 to 3.31 Å) and 1.8 Nb–O (1.94 Å) bonds per nm², for the two new faces together.", "The slab is bare and stoichiometric. A learned potential (PET-OMat) chose its cut and starting positions, from which r²SCAN relaxed it, with its middle held. A reconstruction may have been missed.", "The remaining notes are on the crystal's structure and ground state.", "In a wide-gap oxide of Ti, V, Nb, Ta, Mo or W, the gap in r²SCAN is typically 0 to 15% below the measured edge of absorption, by our tests."], "values": {"surface_energy_J_per_m2": 0.75, "ionisation_energy_eV": 4.15, "electron_affinity_eV": 0.95, "ionisation_energy_hse06_eV": 4.83, "electron_affinity_hse06_eV": 0.67, "gap_at_face_eV": 2.84, "filled_surface_states_above_valence_top_eV": 0.36, "tensile_surface_stress_averaged_over_directions_N_per_m": 0.5, "outer_atoms_move_out_from_slab_middle_A": {"Ba": -0.19}}, "structure": {"cell": {"a": 6.045, "b": 10.603, "c": 18.197}, "sites": [["Ba", "4a", 0, 0.0038, 0], ["Ba", "4a", 0, 0.0047, 0.2302], ["Ba", "4a", 0, 0.3111, 0.3874], ["Ba", "4a", 0, 0.3245, 0.6139], ["Ba", "4a", 0, 0.3477, 0.8425], ["Nb", "4a", 0, 0.3356, 0.0355], ["Nb", "4a", 0, 0.3407, 0.1967], ["O", "4a", 0, 0.071, 0.366], ["O", "4a", 0, 0.193, 0.1272], ["O", "4a", 0, 0.4769, 0.9734], ["O", "4a", 0, 0.4874, 0.7332], ["O", "8b", 0.2218, 0.407, 0.1109], ["O", "8b", 0.2289, 0.2373, 0.9904], ["O", "8b", 0.2398, 0.2847, 0.2549]], "relaxed_in": "r²SCAN", "starting_structure": "a calculated one from the Alexandria database", "slab": {"atoms": 102, "thickness_A": 15.9, "surface_cell": {"a": 6.04, "b": 18.2, "gamma": 90.0}}}, "ground_state": {"method": "r²SCAN", "program": "dft", "energy_above_hull_meV_per_atom": 17, "magnetic_order": "none"}, "notes_on_the_results": {"notes": ["Another cut of this face gives 0.71 J/m²."]}, "run_times": {"this_property": ["The learned potential PET-OMat, first guess at the structure, which DFT may not use (34 atoms): 10 s on 4 vCPUs (Intel Xeon).", "The learned potential PET-OMat, screening and relaxations of candidate slabs, 4 runs: from 3.4 min (at most 128 atoms, 1 face) to 15 min (at most 128 atoms, 9 faces) on 16 vCPUs (AMD EPYC), summing to 27 min.", "r²SCAN single point, 16 runs: from 13 s (68 atoms, 4 k-points, cell with vacuum) to 4.8 min (68 atoms, 216 k-points) on 16 vCPUs, summing to 22 min.", "r²SCAN single point (136 atoms, 54 k-points, cell with vacuum): 4.9 min on 32 vCPUs (AMD EPYC).", "r²SCAN single point, 4 runs: from 62 s (68 atoms, 2 k-points, cell with vacuum) to 81 s (34 atoms, 40 k-points) on 4 vCPUs (Intel Xeon), summing to 4.8 min.", "r²SCAN relaxation in a fixed cell, 10 runs (cell with vacuum): from 27 s (68 atoms, 3 k-points, 8 steps) to 2.6 min (136 atoms, 6 k-points, 9 steps) on 16 vCPUs, summing to 12 min.", "r²SCAN single point with band energies, 5 runs (8 k-points, cell with vacuum): from 1.8 min (102 atoms, bands at 10 k-points) to 6.8 min (136 atoms, bands at 17 k-points) on 16 vCPUs, summing to 20 min.", "r²SCAN single point with band energies, 2 runs (34 atoms, bands at 1 k-point): 22 s (9 k-points) and 26 s (12 k-points) on 4 vCPUs (Intel Xeon).", "HSE06 single point with band energies (34 atoms, 9 k-points, bands at 4 k-points): 57 s on 16 vCPUs (Intel Xeon).", "HSE06 single point, 5 runs (68 atoms, cell with vacuum): from 88 s to 2.1 min (both of those: 2 k-points) on 16 vCPUs (Intel Xeon), summing to 9.0 min.", "Together these used 27 vCPU-hours.", "These runs were for 5 cuts of its faces together."]}}